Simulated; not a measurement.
{"formula": "ZnCr2S4", "space_group": "Fd-3m", "property": "band gap", "method": {"name": "HSE06, without phonons or spin–orbit coupling", "program": "dft", "known_error": "In our tests on 44 magnetic insulators of 3d metals, HSE06 missed the measured gap, mostly an edge of absorption, by 0.7 eV on average, and was usually too wide."}, "notes": ["The least direct gap is taken within one spin.", "HSE06 can open a false gap in a magnetic chalcogenide, pnictide or intermetallic compound of V, Cr, Fe, Co or Ni that is really a metal, or make a real gap far too wide: in one of our tests three times the measured one.", "The remaining notes are on the crystal's structure and ground state.", "r²SCAN can choose the wrong magnetic order, or give one to a crystal that really has none."], "structure": {"origin_choice": 2, "cell": {"a": 10.002}, "sites": [["Zn", "8a", 0.125, 0.125, 0.125], ["Cr", "16d", 0.5, 0.5, 0.5], ["S", "32e", 0.2596, 0.2596, 0.2596]], "relaxed_in": "r²SCAN", "starting_structure": "a measured one from the Crystallography Open Database"}, "values": {"band_gap_eV": 1.68, "gap_type": "between opposite spins", "valence_top_at": "Γ", "conduction_bottom_at": "Γ", "least_direct_gap_eV": 1.81, "least_direct_gap_at": "Γ"}, "ground_state": {"method": "r²SCAN", "program": "dft", "energy_above_hull_meV_per_atom": 0, "band_gap_eV": 0.93, "magnetic_order": "ferromagnetic"}, "notes_on_the_results": {"notes": ["The valence top is in the majority spin, and the conduction bottom in the other."]}, "run_times": {"this_property": ["HSE06 single point with band energies (14 atoms, 3×3×3 k-mesh, bands at 1 k-point, spin-polarised): 41 s on 16 vCPUs (Intel Xeon)."]}}